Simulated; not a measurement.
{"formula": "TiNb3(PO4)6", "space_group": "P1", "property": "magnetic ordering temperature, exchange couplings and magnons", "method": {"name": "r²SCAN+U (U = 1.4 eV on Ti) fit to collinear orders' energies, with a classical Monte Carlo", "program": "The DFT code and UppASD 6.0.2", "known_error": "On oxides and fluorides with a U it was mostly too low, and came within a quarter of the measured ordering temperature for 7 of 9 in our first test but only 1 of 11 in a second, where it gave 0.1 to 2 times the measured one, and it was far too high for a ferromagnetic iodide."}, "notes": ["These values belong to the calculated collinear order, which may well not be the real one, and another order would have others.", "The couplings are from the energies of collinear orders, with the relaxed crystal held. 14 runs were made, in cells of up to 68 atoms. The k-meshes have 24 points.", "The Curie–Weiss temperature is much rougher than an ordering temperature, and can have the wrong sign where couplings compete.", "With the same couplings, quantum spins S would have mean-field and Curie–Weiss temperatures (S + 1)/S times as large as these classical ones.", "With a U the couplings and magnons may still be too strong. Classical spins order too low, which can hide that in the temperature.", "The remaining notes are on the crystal's structure and ground state.", "r²SCAN+U can choose the wrong magnetic order, or give one to a crystal that really has none.", "A U can give moments to a compound with one d electron that really has none, as it does the metal SrVO₃, and VO₂, whose ions really pair.", "With a U, an order of the d orbitals can distort a crystal far more than it really does."], "caution": "Some of these results are doubtful; see the notes after them.", "structure": {"cell": {"a": 8.689, "b": 8.691, "c": 8.935, "alpha": 90.18, "beta": 118.84, "gamma": 119.96}, "sites": [["Ti", "1a", 0, 0, 0], ["Nb", "1a", 0.0007, 0.4995, 0.5004], ["Nb", "1a", 0.5672, 0.2827, 0.8495], ["Nb", "1a", 0.5671, 0.7831, 0.3467], ["P", "1a", 0.0655, 0.3917, 0.1705], ["P", "1a", 0.0666, 0.1738, 0.6781], ["P", "1a", 0.501, 0.1083, 0.1744], ["P", "1a", 0.5065, 0.8905, 0.68], ["P", "1a", 0.7842, 0.6737, 0.1732], ["P", "1a", 0.7879, 0.6135, 0.6785], ["O", "1a", 0.0555, 0.156, 0.8387], ["O", "1a", 0.0557, 0.2159, 0.1465], ["O", "1a", 0.0695, 0.435, 0.3397], ["O", "1a", 0.0875, 0.3554, 0.6433], ["O", "1a", 0.2657, 0.1907, 0.7055], ["O", "1a", 0.273, 0.5623, 0.1993], ["O", "1a", 0.2881, 0.729, 0.6408], ["O", "1a", 0.3135, 0.0942, 0.153], ["O", "1a", 0.4929, 0.9282, 0.1988], ["O", "1a", 0.5048, 0.8598, 0.5091], ["O", "1a", 0.5156, 0.0722, 0.7059], ["O", "1a", 0.52, 0.1382, 0.0121], ["O", "1a", 0.6324, 0.4949, 0.0089], ["O", "1a", 0.633, 0.4408, 0.7042], ["O", "1a", 0.6384, 0.7088, 0.1977], ["O", "1a", 0.6502, 0.6402, 0.506], ["O", "1a", 0.6815, 0.8971, 0.8434], ["O", "1a", 0.7101, 0.2699, 0.3454], ["O", "1a", 0.869, 0.0072, 0.5054], ["O", "1a", 0.8765, 0.3808, 0.0071], ["O", "1a", 0.902, 0.6305, 0.3422], ["O", "1a", 0.9188, 0.5617, 0.6473], ["O", "1a", 0.9377, 0.7848, 0.8403], ["O", "1a", 0.9415, 0.8386, 0.1546]], "relaxed_in": "r²SCAN+U (U = 1.4 eV on Ti)", "starting_structure": "a calculated one from the Materials Project"}, "values": {"curie_temperature_K": null}, "ground_state": {"method": "r²SCAN+U", "program": "dft", "energy_above_hull_meV_per_atom": 0, "magnetic_order": "ferromagnetic", "kind_of_order_is_decided_in_this_method": false}, "notes_on_the_results": {"notes": ["The fit is too poor for any of the figures below to be given as a value. Such a misfit comes from couplings of more than two spins, from orbitals that are filled differently in different orders, or from longer couplings than could be fitted.", "They are fitted to E = −Σ J e·e over pairs of unit vectors, so a positive J favours parallel spins. There are 6 couplings, out to 9.0 Å, which take in those of longer bonds. Of the couplings, 3 are too small to tell from none, and taken as none. The fit misses the energies by 0.04 meV per spin, where those energies span 0.34 meV per spin. The spins are Ti 1.0 μB, by the orders' net moments.", "The chief couplings in meV, each with the first atom's number of such neighbours: Ti–Ti +0.07 (2 at 8.69 Å), +0.04 (2 at 8.93 Å), +0.07 (2 at 8.97 Å).", "All of one atom's couplings add up to: Ti +0.36 meV.", "In the model this order is stable against every small turn, so no spiral, canting or other order lies lower.", "In a classical Monte Carlo (UppASD) it orders at 0.64 K, against 1.4 K in mean field. In one direction its order has next to no stiffness, since its layers or chains are hardly coupled or since couplings cancel, and a lone layer or chain of such spins never quite orders. So the Monte Carlo's figure is only an estimate: the temperature at which the order spreads across the finite sample that was simulated, or across one of its layers. Whether and where the real crystal orders would depend on its anisotropy and on quantum fluctuations, which are left out. The Curie–Weiss temperature is +1.4 K.", "Magnons, by UppASD's linear spin-wave theory without anisotropy: their band is 1.1 meV wide, and the long waves depend too much on distant couplings to be settled.", "The remaining notes are on the crystal's structure and ground state.", "The crystal's structure is within 0.1 Å of space group R3.", "The crystal's relaxation began in space group R3 with 34 atoms in the primitive cell, and didn't keep that symmetry.", "The magnetic order is undecided, since the lowest states are too close to rank with confidence. The spins lie 8.7 Å or more apart and hardly couple, so they would be paramagnetic at all but the lowest temperatures."]}, "run_times": {"this_property": ["r²SCAN+U single point, 14 runs (68 atoms, 24 k-points, spin-polarised): 83 s to 2.1 min each on 16 vCPUs (AMD EPYC), summing to 23 min.", "UppASD, classical Heisenberg Monte Carlo temperature scan with the model's ground state and spin waves (1 spin and 3 couplings per cell, supercells of some thousands of spins): 18 s on 16 vCPUs (Intel Xeon).", "Together these used 6.2 vCPU-hours."]}}